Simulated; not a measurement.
{"formula": "CuCo3Sn2S8", "space_group": "Imm2", "property": "relaxed structure and formation energy", "method": {"name": "r²SCAN", "program": "dft", "known_error": "On magnetic metals in our tests, it missed measured formation enthalpies by 0.08 eV per atom and volumes by 2% on average. Its competing phases and elements may have used any of our builds. Put on one zero, their energies agreed within 0.13 meV per atom in nine of ten, but about one magnetic run in fifty ended in another state."}, "notes": ["A learned potential took the relaxation's first steps, and DFT finished it. No distortion of lower symmetry was looked for, except any that an order of spins or orbitals brings, so the crystal may be unstable against one.", "The values with spin–orbit coupling rest on a further run, with no atom moved and the spins started along c. All the others leave it out.", "The hull is built from a list of measured and predicted phases of these elements, in the same method. Most of those were relaxed by a learned potential and then loosely by DFT, which in a few left the potential's cell as it was.", "In our tests the cohesive energies of 22 transition metals missed by 0.4 eV per atom on average, and a compound carries its elements' errors in proportion.", "A label such as Co1 counts that element's sites, in the structure's order.", "Our list of phases has no other structure of this formula, so none was compared.", "The relaxed crystal is itself among the listed phases, one from the Materials Project.", "r²SCAN can give a metal moments that are too large, or that the real one lacks, and can choose the wrong order."], "caution": "Some of these results are doubtful; see the notes after them.", "values": {"formation_energy_eV_per_atom": -0.474, "energy_above_hull_meV_per_atom": 38, "cohesive_energy_eV_per_atom": 3.92, "band_gap_eV": 0.0, "states_at_fermi_level_per_eV_per_atom": 0.12, "unenhanced_sommerfeld_coefficient_mJ_per_K2_per_mol_of_atoms": 0.28, "density_g_per_cm3": 4.89, "volume_Å3_per_atom": 17.8, "magnetic_order": "ferromagnetic", "kind_of_order_is_decided_in_this_method": false, "net_moment_μB_per_formula_unit": 2.0, "formation_energy_with_spin_orbit_eV_per_atom": -0.472, "band_gap_with_spin_orbit_eV": 0.0, "states_at_fermi_level_with_spin_orbit_per_eV_per_atom": 0.12, "dimensions_of_bonding": 3, "is_polar": true, "nearest_neighbours_Å": {"Cu–S": 2.28, "Co–S": 2.29, "Sn–S": 2.51}, "neighbours": {"Cu": "4 S (2 at 2.28 and 2 at 2.32 Å) [CuS₄ tetrahedron, angles 98 to 122°]", "Co1": "4 S (2 at 2.29 and 2 at 2.31 Å) [CoS₄ tetrahedron, angles 97 to 124°]", "Co2": "6 S at 2.30 to 2.35 Å [CoS₆ octahedron, angles 83 to 97°]", "Sn": "6 S (1 at 2.51, 2 at 2.53 and 3 at 2.54 Å) [SnS₆ octahedron, angles 82 to 98°]", "S1": "1 Cu at 2.28 Å, 1 Co at 2.30 Å and 2 Sn at 2.53 Å", "S2": "2 Co at 2.29 and 2.31 Å (132° apart) and 2 Sn at 2.54 Å", "S3": "3 Co (1 at 2.31 and 2 at 2.35 Å) and 1 Sn at 2.54 Å", "S4": "1 Cu at 2.32 Å, 2 Co at 2.34 Å and 1 Sn at 2.51 Å"}, "shortest_distances_of_other_pairs_Å": {"Co–Co": 3.47, "Co–Sn": 3.51, "Sn–Sn": 3.59}, "lowest_mixture_of_other_formulas": [{"formula": "CuCo5S8", "space_group": "F-43m", "share_of_atoms": 0.333, "formation_energy_eV_per_atom": -0.529, "structure_is_from": "the Materials Project"}, {"formula": "CuCo2S4", "space_group": "Fd-3m", "share_of_atoms": 0.333, "formation_energy_eV_per_atom": -0.516, "structure_is_from": "the Materials Project"}, {"formula": "Sn2S3", "space_group": "Pnma", "share_of_atoms": 0.238, "formation_energy_eV_per_atom": -0.491, "structure_is_from": "the Materials Project"}, {"formula": "SnS", "space_group": "Pnma", "share_of_atoms": 0.095, "formation_energy_eV_per_atom": -0.488, "structure_is_from": "the Materials Project"}], "energy_above_that_mixture_meV_per_atom": 38}, "structure": {"cell": {"a": 6.995, "b": 7.194, "c": 9.905}, "sites": [["Cu", "2a", 0, 0, 0], ["Co", "2b", 0, 0.5, 0.2699], ["Co", "4c", 0.2516, 0, 0.3838], ["Sn", "4d", 0, 0.2505, 0.6343], ["S", "4c", 0.2461, 0, 0.1515], ["S", "4c", 0.2556, 0, 0.6165], ["S", "4d", 0, 0.2155, 0.3788], ["S", "4d", 0, 0.2817, 0.8869]], "relaxed_in": "r²SCAN", "before_relaxation": {"source": "a calculated one from the Materials Project", "space_group": "Imm2", "cell": {"a": 7.052, "b": 7.162, "c": 9.997}, "sites": [["Cu", "2a", 0, 0, 0], ["Co", "2b", 0, 0.5, 0.2609], ["Co", "4c", 0.2519, 0, 0.3818], ["Sn", "4d", 0, 0.2512, 0.632], ["S", "4c", 0.2442, 0, 0.1525], ["S", "4c", 0.2602, 0, 0.613], ["S", "4d", 0, 0.2201, 0.3762], ["S", "4d", 0, 0.2845, 0.8855]]}}, "notes_on_the_results": {"notes": ["The states at the Fermi level are averaged over about 0.1 eV. Its bands overlap so little that this average may be what gives it most of them, so they and the Sommerfeld coefficient are only rough.", "Through its 4 S, Cu shares corners with 6 Co and 6 Sn. Through its 4 S, Co1 shares corners with 6 Co (Co–S–Co 126 to 132°) and 6 Sn. Through its 6 S, Co2 shares edges with 2 Co and 4 Sn, and corners with 3 Cu and 3 Co (Co–S–Co 126 to 132°). Through its 6 S, Sn shares edges with 4 Co and 2 Sn, and corners with 3 Cu and 3 Co.", "The formation energy is relative to fcc Cu, ferromagnetic fcc Co (lower in r²SCAN than its usual form), grey Sn and orthorhombic S₈.", "The magnetic order is undecided, since the lowest states are too close to rank with confidence.", "It has no gap, as the valence and conduction bands overlap, by at least 0.09 eV.", "With spin–orbit coupling it has no gap, as the valence and conduction bands, of both spins together, overlap by at least 0.09 eV. Without it there is none, as they overlap by at least 0.09 eV. The two overlaps come from different k-points, so a change in them needn't all be the coupling's.", "Its bands, in r²SCAN, touch or overlap only slightly, and that functional can close a real gap."]}, "run_times": {"relaxation_and_ground_state": ["The learned potential PET-OMat, first guess at the structure, which DFT may not use (14 atoms): 13 s on 4 vCPUs (AMD EPYC).", "r²SCAN single point, 2 runs (14 atoms): 21 s (192 k-points, light settings) and 27 s (48 k-points, spin-polarised) on 4 vCPUs (AMD EPYC).", "r²SCAN single point, 24 runs (spin-polarised): from 17 s (14 atoms, 192 k-points, light settings) to 1.8 min (28 atoms, 96 k-points, light settings) on 16 vCPUs (AMD EPYC), summing to 16 min.", "r²SCAN relaxation, 4 runs (spin-polarised): from 38 s (14 atoms, 180 k-points, 6 steps) to 1.9 min (28 atoms, 192 k-points, 4 steps) on 16 vCPUs (AMD EPYC), summing to 4.2 min.", "r²SCAN single point with band energies, 5 runs (14 atoms, 384 k-points, spin-polarised): from 25 s (bands at 15 k-points) to 66 s (bands at 176 k-points) on 16 vCPUs (AMD EPYC), summing to 3.4 min.", "r²SCAN single point with density of states (14 atoms, 75 k-points, 600-point k-mesh for the density of states, spin-polarised): 51 s on 16 vCPUs (AMD EPYC).", "r²SCAN+SOC single point with density of states (14 atoms, 75 k-points, 600-point k-mesh for the density of states): 3.8 min on 16 vCPUs (AMD EPYC).", "r²SCAN+SOC single point with band energies (14 atoms, 75 k-points, bands at 18 k-points): 36 s on 16 vCPUs (AMD EPYC).", "Together these used 7.9 vCPU-hours."]}}